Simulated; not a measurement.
{"film": "TiSi2", "face": "C54-TiSi₂(131)", "precursor": "Ti(CH3)2Cp2", "co_reactants": ["Si2Cl6", "H2"], "abbreviations": {"CpH": "cyclopentadiene, C5H6", "Cp": "cyclopentadienyl, C5H5"}, "about": "A calculated cycle of thermal atomic layer deposition (ALD), in growth on one face of the film itself, so it says nothing of nucleation on another material. Its values are calculated, and use a measurement only where they say so. The precursor and the process may never have been tried, and volatility wasn't calculated. * marks an adsorbed species, (g) a gas and (s) a solid. Formulas show which atoms are joined, and no multiple bonds.", "caveat": "In rev-vdW-DF2's tests of this slab with Cl, CO and an adatom, a finer k-mesh than the energies' moved an energy of adsorption by up to 0.01 eV (0.8%), a wider cell (where the site was the same) by 0.008 eV (0.5%), and more held layers by 0.01 eV (0.7%), where the percentages are of those energies' mean size. By rev-vdW-DF2's static energies this ending would take up more Si even at the film's Si-poor limit, so a lone fragment here binds to a face that would probably be partly covered. The film is taken to be this form of the crystal, though it may grow in another, or be amorphous.", "series": ["Thermal ALD on C54-TiSi₂(131) with Si2Cl6 and then H2, in which the metal's precursor changes", "Thermal ALD on C54-TiSi₂(131) from Ti(CH3)2Cp2, in which the co-reactant changes", "Thermal ALD from Ti(CH3)2Cp2 and Si2Cl6 and then H2, in which the film or its face changes"], "conditions": "Ti(CH3)2Cp2 at 10 Pa for 2 s, then Si2Cl6 at 100 Pa for 10 s, then H2 at 100 Pa for 10 s, each followed by 5 s in vacuum.", "method": {"slab": "The slab was cut from the crystal at rev-vdW-DF2's lattice (a = 4.805, b = 8.267, c = 8.541 Å), and is 7.5 Å thick, with its lowest 50% of atoms held and Si and Ti outermost. In rev-vdW-DF2 its surface energy is 10% above that of the lowest face that was tried, (111), at chemical potentials midway between those of the film's equilibria with its two neighbouring solids.", "dft": "Plane-wave PAW DFT in our DFT code. Each adsorbed fragment and each step was calculated alone on a slab about 11 to 14 Å wide. Learned potentials proposed poses and paths, and rev-vdW-DF2 gave the structures and the adsorbates' harmonic vibrations. r²SCAN+rVV10, optB88-vdW and RPBE are single points on those. optB88-vdW is close kin to rev-vdW-DF2, so their agreement shows little. RPBE has no dispersion, and can leave a molecule unbound on those structures, which acts as a false barrier to its landing, so its kinetics means little for bulky precursors.", "network": "The steps were listed by rule: the loss of each ligand, the scissions of small fragments, chosen transfers of H and of ligands, and the ways to volatile products. A step outside that list may be faster. A metal complex or silane that any of our cycles doses is taken only in the pose in which it lands, even where a step makes it on the face. Some have a form that is lower by 0.2 to about 2 eV, so such a step can be far too slow. A larger ligand breaks down only by the one or two routes that a rough search with the learned potential PET-MAD found easiest, and takes H in one order. That choice matters: for one Ru precursor, adding other cycles' carbon fragments cut the growth 7 to 600 times, and the precursor's own deposition thousands of times.", "rates": "Harmonic transition-state theory, on the adsorbates' own modes less a saddle's lowest, with those under 50 cm⁻¹ raised to that, and ideal gases with their full entropy. There's no tunnelling, and equivalent paths count once. Diffusion and a molecule's landing in its adsorbed state are assumed to have no barrier. An atom joins or leaves a solid, with no barrier, as a bare adatom. On a flat face a lone one usually lies well above the solid, so the last ligand may leave more easily at a real step or island. A metal atom can also do so with one of the face's O, as at a kink, and in a further run with one halogen. Either can give etching, which may or may not be real. Where DFT's layers of a compound film's own elements, or of Al or Zn, gather into islands, atoms also pass straight between those and the solids, which can speed etching as well as growth, though a step's values are a lone adatom's. Other atoms first have to leave theirs.", "simulation": "Our own mean-field rate equations, with 15 sites a nm² and nothing fitted to measurements, ran from the clean face for up to 100 cycles. Residues can go on building up for thousands, so even a growth that isn't marked as still changing may later fall, or stop. By-products never return, one with a metal, Si or B but no C or H leaves no faster than its vapour pressure in that functional allows (where it isn't also a reactant, and the calculated solids and 100 Pa of O2 can make it up; RPBE's is often many powers of ten above the others', and can give false etching), and the face keeps its structure. In a cycle, residues stay on top and block the face, and a solid that their chemical potentials favour is only noted. The precursor was also run by itself, on the steps that all its cycles on this face share, and once more with its metal's carbides, nitrides, oxides and phosphides free to grow and one atomic layer of the film within reach. Any carbon of its own can also become graphite, with no barrier, in a third such run, and in no other. In those three its own O, and its N except on a nitride, are crowded as its other fragments are. No other solid has a surface of its own, so the model can miss the growth of an oxide that ends a real window. The cycles ended sooner only where they repeated exactly, or were very slow to integrate. Any others are marked as still changing if their deposit varied by over 5% plus 0.005 atoms a nm² in the last 30, unless they swing. A swing's mean can depend on the time steps. The metal and each calculated compound of the film's two elements can grow, with no barrier to nucleation or to mixing, though a bare metal atom reaches a compound only through its pure solid, and one atomic layer of the earlier film can react in each cycle, or in the whole of a reactant's run by itself. Many windows rest on that depth. Si or B that nothing takes up stays adsorbed, so its dose limits itself by assumption. Bare foreign adatoms that are under 1e-20 a site name no solid, unless the face also holds islands of them, or bare carbon chains.", "crowding": "A fragment's binding weakens as in DFT's layers of it, or of one with the same two or more atoms other than H, and steeply beyond the densest, which a small cell can make too sharp for a large ligand. Any other, and NH3, is raised by the layer's spreading pressure times its van der Waals footprint, and if it's volatile by at most its binding. Any attraction in DFT's layers is left out, unless single atoms gather into islands. A gas with a calculated vapour pressure counts as volatile above 1e-4 Pa, a sharp switch that can itself start or stop the growth. Only this cycle's own layers lend their curves, so another cycle on this face may crowd the same fragment differently. A molecule that may lie on top of the layer takes almost no room, so one that evaporates slowly can pile up past a layer. A metal complex's saddle is raised as its reactants are, and any other by the mean of its two sides. There are no hydrogen bonds between unlike species, so NH3 and H2O are hindered too much. In 5678 of our rev-vdW-DF2 calculations of a fragment or a saddle in a layer of another, made after this rule was chosen, the mean rise was 0.52 eV, and 0.80 eV by this rule, whose mean error was 0.50 eV (77% of the rises' mean size). 40% of those layers were of O, CO, Cl or F, and 75% on pure metals. A full layer can jam, since a step's products need their whole size in it, which can give a false lack of growth. Growth can be very sensitive to those sizes: making one residue 7% smaller cut one cycle's a hundredfold, and giving fragments that differ only in H their own sizes, in place of one, moved some onsets by over 200 K, in several functionals alike. The model also assumes that H crowds only H, that bare metal atoms crowd only each other, that a co-reactant's own O, N, halogen, Si, B, Al or Zn species crowd only each other (but for O beside a halide or oxide precursor), and that all the rest crowd each other. In DFT's layers those groups do crowd each other. The assumption stands in for a real layer's defects and for reactions on top of it, so the groups' amounts can add up to more than a real face holds. One further run has a single group. Where a layer was calculated in two cells, and its lone fragment binds more strongly in the wider one than in the narrower, that gain is left out, as is any smaller repulsion."}, "checks_against_measurements": ["This model missed our pass mark against published processes (70% of each outcome right, and temperatures within 50 K, better than guessing their median and 75% in order). So did an earlier version, whose cases guided its changes. It ran at its own doses, on flat faces, and is fitted to no case, but wasn't built blind to any. Growth counted, self-limited or not, at any temperature that the paper tried, unless one foreign solid stayed favoured. The figures are rev-vdW-DF2's. Its new cases are too few for a pass. Of 6 processes that grew the metal, it grew it in 3, but all of those are just old cases with one more dose. In 6 that grew an oxide or a nitride, it grew no metal, but nothing else either. For 7 precursors, its temperatures of decomposition were a mean 219 K from the published ones (42% of the absolute temperature; +162 K with its sign), or 120 K (23%; +40 K) if their carbon can become graphite, against 85 K for guessing their median. Many of the published ones are only upper bounds, and one is disputed. On the old cases, which are no test of the changes, it grew the metal in 19 of the 24 that did (RPBE in 4, and rev-vdW-DF2 in 2 if every adsorbate crowds every other), and wrongly in 3 of the 11 that didn't. It was off by 78 K (16%; +58 K) in 18 lowest reported temperatures of growth, against 47 K for guessing, and by 267 K (50%; +255 K) in 8 of decomposition, or 126 K (24%; +37 K) with graphite, against 86 K. Temperatures outside 50 to 650 °C count as those ends, and without graphite 9 of the 15 precursors didn't decompose below 650 °C. Most of the processes that grew the metal burn the ligands of Ru, Rh or Ir, and none confirms the model's growth from a chloride, or of a silicide or an aluminide.", "The model also missed our pass mark on published processes for Co, Cu, Ni, Pt, W and four nitrides, with no silicide or aluminide among them. They were listed beforehand, but the model was then changed after runs on closely related cycles, and a few weren't calculated. In rev-vdW-DF2 it grew the metal in 13 of 15 that did (7 if every adsorbate crowds every other, and 4 in RPBE), though two of those were only a Cu precursor's own decomposition. The count stayed at 13 until more of nitrogen's steps were added, which made it 14, but that came after these results had been seen, so the gain is no test. It grew the metal in just 2 of 12 more that had been set aside as poorer tests. It grew a conducting nitride in 2 of 10 that did, and only from 450 °C. Of 28 that gave an oxide, another nitride or nothing, it wrongly grew the conductor in 11 (4 with that crowding), and nothing in 14. With O₂ or O₃ as the only co-reactant, all 12 processes of Co, Cu, Ni and W really gave oxides, but it gave the metal in 7. It was off by a mean 122 K (23% of the absolute temperature; +89 K with its sign) in 11 lowest reported temperatures of growth, most of all on the nitrides, against 79 K for guessing their median. In 11 temperatures of decomposition, many only bounds and none on Cu or Ni, it was off by 264 K (51%; +264 K), or 135 K (26%; +84 K) with graphite, against 66 K. Those figures count as 650 °C the 2 that didn't grow below that, and the 7 that didn't decompose (1 with graphite).", "Against the tabulated enthalpies of 26 whole reactions of 12 precursors (halides, carbonyls and RuO₄), for each molecule of precursor, the mean absolute error was 1.57 eV (47% of the mean size) in rev-vdW-DF2, 1.59 (47%) in r²SCAN+rVV10, 1.94 (57%) in optB88-vdW and 1.76 (52%) in RPBE. Every one was too far uphill in every method, so the methods' spread doesn't show this error. VASP repeated three of them in all but RPBE, and was a further 0.05 to 0.36 eV uphill (2% to 13% of the error). In rev-vdW-DF2, 93 differences between them of over 0.3 eV (5.1 on average) were 15% off, and 95% had the right sign. So rev-vdW-DF2 missed our pass mark (0.5 eV and 15%). For 3 that burn two precursors' ligands, the mean absolute error was 5.53 eV (8.9% of the mean size) in rev-vdW-DF2, 4.46 (7.1%) in r²SCAN+rVV10, 5.67 (9.1%) in optB88-vdW and 4.88 (7.8%) in RPBE. So rev-vdW-DF2 missed our pass mark (the same).", "Against 15 barriers of small molecules on Ru, Rh, Ir and NiAl, derived from measurements (three are those of functionals that match molecular beams, one of them RPBE), the mean absolute error was 0.41 eV (46% of the mean size) in rev-vdW-DF2, 0.50 (55%) in r²SCAN+rVV10, 0.35 (39%) in optB88-vdW and 0.16 (18%) in RPBE. On average rev-vdW-DF2 put the 7 from the gas 0.56 eV (77%) too low, the 5 splittings on the surface 0.29 eV (31%) too low and the 3 recombinations 0.28 eV (22%) too high. In rev-vdW-DF2, 29 differences between them of over 0.2 eV (0.87 on average) were 58% off, and 86% had the right sign. So rev-vdW-DF2 missed our pass mark (0.2 eV and 25%, with differences under 50% off and 85% right in sign). RPBE met it. Trends between faces are barely tested. No measured case had a halogen, a precursor or a large ligand, or was on Mo or a silicide.", "Against 9 binding energies of H, O and small molecules on Ru, Rh and Ir, derived from measurements, the mean absolute error was 0.33 eV (29% of the mean size) in rev-vdW-DF2, 0.49 (43%) in r²SCAN+rVV10, 0.33 (29%) in optB88-vdW and 0.29 (25%) in RPBE. In rev-vdW-DF2, all of them were too strong. RPBE's error is mostly that of NH₃ and two alkanes, which it binds too weakly or not at all. In rev-vdW-DF2, 7 differences between them of over 0.2 eV (0.61 on average) were 25% off, and 100% had the right sign. So rev-vdW-DF2 missed our pass mark (0.2 eV and 25%, with differences under 50% off and 85% right in sign). Trends between faces are barely tested. No measured case had a halogen, a precursor or a large ligand, or was on Mo or a compound."], "this_network": {"fragments": 98, "steps": {"with a saddle": 130, "with no saddle on their lowest proposed path": 3, "with an estimated top": 7, "dropped, since a fragment of theirs falls apart by itself": 2, "left out for want of a value": 2}, "layers": 14, "left_out": ["SiCl2SiCl3* → SiCl3* + SiCl2*", "SiCl* + H* → HCl* + Si*"]}, "how_steps_are_given": "Each functional's list is the reaction energy and the barrier (electronic, in eV), and log10 of the rate constant per second at 200, 300 and 400 °C. All are for the bare face, and count from reactants that lie apart, so crowding changes them. A rate is the constant times each reactant's coverage, and a landing's is for one site at its dose's pressure. The bonds and the prefactor are rev-vdW-DF2's, and the prefactor goes with the electronic barrier at 300 °C. The lists of fastest steps rank only scissions, chosen transfers and desorption, and not additions or most other reverse steps, which may be faster.", "cycle": {"simulation": "rev-vdW-DF2's at 400 °C", "outcome": "self-limited growth, off the film's composition, with solid TiC favoured", "its last cycle's balance for each Ti atom, to two figures, without traces but with side reactions, which an endless supply of gas can make huge": "Ti(CH3)2Cp2(g) + 15 H2(g) → Ti(s) + 0.33 C2H4(g) + 0.088 C2H2(g) + 11 CH4(g)", "route": "One closed route along that cycle's net flows, for one unit of Ti. Others run beside it, so its net reaction needn't be the balance. On balance this route takes up no Si2Cl6.", "net": {"reaction": "Ti(CH3)2Cp2(g) + 16 H2(g) → Ti(s) + 12 CH4(g)", "electronic energy, and free energy at 200, 300 and 400 °C with each gas at 1 bar, in eV": {"rev-vdW-DF2": [-11.45, -6.86, -6.4, -5.89], "r²SCAN+rVV10": [-12.74, -8.15, -7.69, -7.17], "optB88-vdW": [-11.28, -6.69, -6.23, -5.71], "RPBE": [-13.33, -8.73, -8.28, -7.76]}, "agreement": "The functionals agree on the sign at 300 °C, where they differ by up to 2.05 eV, or 29% of its mean size.", "by_other_methods": {"about": "Enthalpy at 298 K, partly from measurement. The gases and the solid's free atoms are in each method, in Gaussians, with rev-vdW-DF2's vibrations. The atoms condense by their elements' measured enthalpies of sublimation (CRC Handbook, 2000), and a compound forms from its elements in rev-vdW-DF2. It has no spin–orbit coupling, whose lowering of a heavy atom would put deposition further downhill. No rate or simulation uses it. Against the tabulated enthalpies of 12 reductions of gaseous halides and oxides by H₂, the mean absolute error was 0.46 eV (20% of the mean size) in ωB97M-V, 0.55 (23%) in ωB97M(2) and 0.35 (15%) in CCSD(T). So ωB97M-V missed our pass mark (0.5 eV and 15%). On the 26 reactions by which the slabs' methods were checked, the mean absolute error was 0.72 eV (21% of the mean size) in ωB97M-V, 0.85 (25%) in ωB97M(2) and 0.32 (9.4%) in CCSD(T). On the 3 that burn ligands, the mean absolute error was 1.68 eV (2.7% of the mean size) in ωB97M-V, 1.68 (2.7%) in ωB97M(2) and 0.32 (2.1%) in CCSD(T) (on the 1 that gave a value). No scored case had Rh or Ir.", "enthalpy_at_25_°C_eV": {"CCSD(T)": -9.85, "ωB97M-V": -10.87, "ωB97M(2)": -10.41}}}, "doses": [{"dose": "Ti(CH3)2Cp2", "sum": "Ti(CH3)2Cp2(g) → Ti* + 2 cyclo[CCCHCHCH]* + 5 H2(g) + C2*", "steps": [{"step": "Ti(CH3)2Cp2(g) → Ti(CH3)2Cp2*", "rev-vdW-DF2": [-1.87, 0.0, 3.7, 3.7, 3.7], "r²SCAN+rVV10": [-1.99, 0.0, 3.7, 3.7, 3.7], "optB88-vdW": [-1.94, 0.0, 3.7, 3.7, 3.7], "RPBE": [-0.45, 0.0, 3.0, 2.3, 1.9]}, {"step": "Ti(CH3)2Cp2* → Ti(CH3)Cp2* + CH3*", "rev-vdW-DF2": [-1.23, 0.45, 9.3, 10.1, 10.6], "r²SCAN+rVV10": [-1.17, 0.33, 10.6, 11.2, 11.6], "optB88-vdW": [-1.11, 10.0, 10.7, 11.1], "RPBE": [-0.49, 0.11, 13.0, 13.1, 13.1], "bonds_at_the_saddle": "Ti–C 3.60 Å", "log10_prefactor": 14.1}, {"step": "Ti(CH3)Cp2* → Ti(CH3)(Cp)* + (Cp)*", "rev-vdW-DF2": [-1.5, 0.17, 11.1, 11.5, 11.7], "r²SCAN+rVV10": [-1.54, 0.14, 11.5, 11.7, 11.9], "optB88-vdW": [-1.46, 0.15, 11.3, 11.6, 11.8], "RPBE": [-1.6, 0.08, 12.0, 12.2, 12.3], "bonds_at_the_saddle": "Ti–C 2.86 Å", "log10_prefactor": 12.9}, {"step": "Ti(CH3)(Cp)* → Ti(Cp)* + CH3*", "rev-vdW-DF2": [0.67, 1.04, 2.2, 4.1, 5.5], "r²SCAN+rVV10": [0.58, 1.16, 1.0, 3.1, 4.6], "optB88-vdW": [0.65, 1.04, 2.2, 4.1, 5.4], "RPBE": [0.54, 1.05, 2.1, 4.1, 5.4], "bonds_at_the_saddle": "Ti–C 3.96 Å", "log10_prefactor": 13.3}, {"step": "CH3* → CH2* + H*", "times": "2", "rev-vdW-DF2": [0.02, 0.8, 5.5, 6.7, 7.6], "r²SCAN+rVV10": [0.04, 0.84, 5.0, 6.3, 7.3], "optB88-vdW": [0.06, 0.83, 5.1, 6.4, 7.4], "RPBE": [0.19, 0.89, 4.5, 5.9, 6.9], "bonds_at_the_saddle": "C–H 1.67 Å", "log10_prefactor": 13.7}, {"step": "CH2* → CH* + H*", "times": "2", "rev-vdW-DF2": [0.16, 0.8, 5.6, 7.0, 7.9], "r²SCAN+rVV10": [0.13, 0.88, 4.8, 6.2, 7.3], "optB88-vdW": [0.1, 0.83, 5.3, 6.7, 7.6], "RPBE": [0.25, 0.82, 5.4, 6.7, 7.7], "bonds_at_the_saddle": "C–H 1.66 Å", "log10_prefactor": 13.9}, {"step": "CH* → C* + H*", "times": "2", "rev-vdW-DF2": [0.74, 1.53, -1.9, 0.7, 2.6], "r²SCAN+rVV10": [0.84, 1.72, -4.0, -1.0, 1.1], "optB88-vdW": [0.7, 1.61, -2.8, 0.0, 2.0], "RPBE": [0.85, 1.56, -2.3, 0.4, 2.3], "bonds_at_the_saddle": "C–H 1.71 Å", "log10_prefactor": 14.2}, {"step": "2 C* → C2*", "rev-vdW-DF2": [-0.7, 0.98, 2.5, 4.3, 5.5], "r²SCAN+rVV10": [-0.61, 1.2, 0.1, 2.3, 3.9], "optB88-vdW": [-0.44, 1.04, 1.8, 3.7, 5.0], "RPBE": [-0.84, 0.9, 3.3, 5.0, 6.1], "bonds_at_the_saddle": "C–C 2.20 Å", "log10_prefactor": 12.9}, {"step": "Ti(Cp)* → Ti(cyclo[CCHCHCHCH])* + H*", "times": "2", "rev-vdW-DF2": [0.33, 0.92, 4.3, 5.8, 6.8], "r²SCAN+rVV10": [1.05, 2.9, 4.7, 5.9], "optB88-vdW": [0.41, 0.97, 3.8, 5.4, 6.5], "RPBE": [0.66, 1.04, 3.1, 4.8, 6.0], "bonds_at_the_saddle": "C–H 1.71 Å", "log10_prefactor": 13.9}, {"step": "Ti(cyclo[CCHCHCHCH])* → Ti* + cyclo[CCHCHCHCH]*", "times": "2", "note": "Its top is the highest of several saddles.", "rev-vdW-DF2": [0.44, 1.86, -6.2, -2.8, -0.4], "r²SCAN+rVV10": [0.49, 1.84, -6.0, -2.6, -0.2], "optB88-vdW": [0.42, 1.77, -5.2, -2.0, 0.3], "RPBE": [0.55, 1.83, -5.9, -2.5, -0.1], "bonds_at_the_saddle": "Ti–C 3.77 Å", "log10_prefactor": 13.6}, {"step": "Ti* + (Cp)* → Ti(Cp)*", "rev-vdW-DF2": [-0.65, 1.06, 2.5, 4.4, 5.8], "r²SCAN+rVV10": [-0.88, 1.06, 2.6, 4.5, 5.8], "optB88-vdW": [-0.68, 0.99, 3.3, 5.1, 6.3], "RPBE": [-0.89, 0.95, 3.7, 5.4, 6.6], "bonds_at_the_saddle": "Ti–C 2.79 Å", "log10_prefactor": 13.8}, {"step": "cyclo[CCHCHCHCH]* → cyclo[CCCHCHCH]* + H*", "times": "2", "rev-vdW-DF2": [0.05, 0.95, 4.8, 6.3, 7.3], "r²SCAN+rVV10": [0.01, 0.94, 4.9, 6.4, 7.4], "optB88-vdW": [0.09, 1.03, 3.9, 5.5, 6.7], "RPBE": [0.23, 1.13, 2.9, 4.7, 6.0], "bonds_at_the_saddle": "C–H 1.44 Å", "log10_prefactor": 14.6}, {"step": "2 H* → H2*", "times": "5", "rev-vdW-DF2": [0.09, 0.53, 7.7, 8.7, 9.4], "r²SCAN+rVV10": [0.08, 8.0, 8.9, 9.5], "optB88-vdW": [0.07, 0.58, 7.2, 8.2, 9.0], "RPBE": [0.02, 0.5, 8.0, 8.9, 9.6], "bonds_at_the_saddle": "H–H 1.12 Å", "log10_prefactor": 13.3}, {"step": "H2* → H2(g)", "times": "5", "rev-vdW-DF2": [10.4, 10.9, 11.3], "r²SCAN+rVV10": [0.43, 0.43, 9.9, 10.5, 11.0], "optB88-vdW": [0.38, 0.38, 10.4, 11.0, 11.3], "RPBE": [0.17, 0.17, 12.7, 12.8, 12.9], "log10_prefactor": 14.3}]}, {"dose": "Si2Cl6", "sum": "Ti* + 2 cyclo[CCCHCHCH]* → Ti(s) + 3 H2(g) + 5 C2*", "steps": [{"step": "cyclo[CCCHCHCH]* → CCHCHCHC*", "times": "2", "rev-vdW-DF2": [0.48, 1.59, -2.8, 0.1, 2.1], "r²SCAN+rVV10": [0.45, 1.65, -3.4, -0.4, 1.7], "optB88-vdW": [0.42, 1.56, -2.5, 0.3, 2.3], "RPBE": [0.53, 1.6, -2.9, 0.0, 2.0], "bonds_at_the_saddle": "C–C 2.03 Å", "log10_prefactor": 14.1}, {"step": "CCHCHCHC* → CHCHCHC* + C*", "times": "2", "rev-vdW-DF2": [0.32, 1.74, -4.6, -1.5, 0.7], "r²SCAN+rVV10": [0.25, 1.85, -5.8, -2.4, -0.1], "optB88-vdW": [0.25, 1.71, -4.2, -1.2, 1.0], "RPBE": [0.42, 1.89, -6.2, -2.8, -0.4], "bonds_at_the_saddle": "C–C 2.35 Å", "log10_prefactor": 13.8}, {"step": "CHCHCHC* → CCHCHC* + H*", "times": "2", "rev-vdW-DF2": [0.52, 1.0, 3.7, 5.4, 6.6], "r²SCAN+rVV10": [0.62, 1.13, 2.3, 4.2, 5.5], "optB88-vdW": [0.52, 1.06, 3.1, 4.9, 6.1], "RPBE": [0.6, 1.09, 2.7, 4.5, 5.8], "bonds_at_the_saddle": "C–H 1.61 Å", "log10_prefactor": 14.2}, {"step": "CCHCHC* → CHCHC* + C*", "times": "2", "rev-vdW-DF2": [0.52, 1.6, -3.3, -0.4, 1.6], "r²SCAN+rVV10": [1.67, -4.0, -1.0, 1.1], "optB88-vdW": [1.52, -2.5, 0.2, 2.2], "RPBE": [0.56, 1.71, -4.5, -1.4, 0.8], "bonds_at_the_saddle": "C–C 2.43 Å", "log10_prefactor": 13.6}, {"step": "CHCHC* → CCHC* + H*", "times": "2", "rev-vdW-DF2": [0.26, 0.92, 4.6, 6.1, 7.2], "r²SCAN+rVV10": [0.33, 1.04, 3.4, 5.1, 6.3], "optB88-vdW": [0.27, 0.98, 4.0, 5.6, 6.7], "RPBE": [0.34, 1.03, 3.5, 5.2, 6.4], "bonds_at_the_saddle": "C–H 1.66 Å", "log10_prefactor": 14.2}, {"step": "CCHC* → CHC* + C*", "times": "2", "rev-vdW-DF2": [0.67, 1.49, -1.9, 0.9, 2.8], "r²SCAN+rVV10": [0.6, 1.52, -2.1, 0.6, 2.6], "optB88-vdW": [0.59, 1.47, -1.6, 1.1, 2.9], "RPBE": [0.82, 1.59, -2.9, 0.0, 2.1], "bonds_at_the_saddle": "C–C 2.12 Å", "log10_prefactor": 14.0}, {"step": "CHC* → C2* + H*", "times": "2", "rev-vdW-DF2": [0.15, 0.93, 4.2, 5.8, 6.9], "r²SCAN+rVV10": [0.16, 0.99, 3.6, 5.3, 6.5], "optB88-vdW": [0.17, 0.98, 3.7, 5.3, 6.5], "RPBE": [0.21, 1.0, 3.5, 5.2, 6.4], "bonds_at_the_saddle": "C–H 1.62 Å", "log10_prefactor": 14.0}, {"step": "2 C* → C2*", "times": "3", "values": "as above"}, {"step": "2 H* → H2*", "times": "3", "values": "as above"}, {"step": "H2* → H2(g)", "times": "3", "values": "as above"}, {"step": "Ti* → Ti(s)", "reaction_energy_eV": {"rev-vdW-DF2": -0.28, "r²SCAN+rVV10": -0.21, "optB88-vdW": -0.27, "RPBE": -0.27}}]}, {"dose": "H2", "sum": "24 H2(g) + 6 C2* → 12 CH4(g)", "steps": [{"step": "H2(g) → H2*", "times": "24", "rev-vdW-DF2": [0.0, 5.8, 5.7, 5.7], "r²SCAN+rVV10": [-0.43, 0.0, 5.8, 5.7, 5.7], "optB88-vdW": [-0.38, 0.0, 5.8, 5.7, 5.7], "RPBE": [-0.17, 0.0, 5.8, 5.7, 5.7]}, {"step": "H2* → 2 H*", "times": "24", "rev-vdW-DF2": [-0.09, 0.43, 8.0, 8.7, 9.1], "r²SCAN+rVV10": [-0.08, 0.42, 8.2, 8.8, 9.2], "optB88-vdW": [-0.07, 7.2, 8.0, 8.5], "RPBE": [-0.02, 0.48, 7.6, 8.3, 8.8], "bonds_at_the_saddle": "H–H 1.12 Å", "log10_prefactor": 12.5}, {"step": "C2* + H* → CHC*", "times": "6", "rev-vdW-DF2": [-0.15, 0.78, 5.1, 6.6, 7.6], "r²SCAN+rVV10": [-0.16, 0.83, 4.6, 6.1, 7.2], "optB88-vdW": [-0.17, 0.81, 4.7, 6.2, 7.3], "RPBE": [-0.21, 0.79, 5.0, 6.5, 7.5], "bonds_at_the_saddle": "C–H 1.62 Å", "log10_prefactor": 13.4}, {"step": "CHC* + H* → CH2C*", "times": "6", "rev-vdW-DF2": [-0.49, 0.59, 6.8, 7.9, 8.7], "r²SCAN+rVV10": [-0.53, 0.59, 6.7, 7.9, 8.7], "optB88-vdW": [-0.55, 0.59, 6.8, 7.9, 8.7], "RPBE": [-0.68, 0.53, 7.4, 8.5, 9.2], "bonds_at_the_saddle": "C–H 1.72 Å", "log10_prefactor": 13.1}, {"step": "CH2C* + H* → CH2CH*", "times": "6", "rev-vdW-DF2": [-0.22, 0.53, 8.0, 8.9, 9.6], "r²SCAN+rVV10": [-0.28, 0.55, 7.8, 8.8, 9.5], "optB88-vdW": [-0.22, 0.58, 7.5, 8.5, 9.3], "RPBE": [-0.25, 0.54, 7.9, 8.9, 9.5], "bonds_at_the_saddle": "C–H 1.68 Å", "log10_prefactor": 13.6}, {"step": "CH2CH* → C2H2* + H*", "times": "6", "rev-vdW-DF2": [0.13, 0.69, 6.6, 7.7, 8.5], "r²SCAN+rVV10": [0.15, 0.69, 6.6, 7.7, 8.5], "optB88-vdW": [0.13, 0.73, 6.2, 7.3, 8.2], "RPBE": [0.15, 0.8, 5.4, 6.7, 7.6], "bonds_at_the_saddle": "C–H 1.49 Å", "log10_prefactor": 13.8}, {"step": "C2H2* → 2 CH*", "times": "6", "rev-vdW-DF2": [-0.04, 1.14, 2.0, 4.0, 5.4], "r²SCAN+rVV10": [-0.25, 1.14, 2.0, 4.0, 5.4], "optB88-vdW": [-0.15, 1.13, 2.1, 4.0, 5.4], "RPBE": [0.13, 1.25, 0.9, 3.1, 4.6], "bonds_at_the_saddle": "C–C 2.20 Å", "log10_prefactor": 14.0}, {"step": "CH* + H* → CH2*", "times": "12", "rev-vdW-DF2": [-0.16, 0.63, 6.7, 7.8, 8.7], "r²SCAN+rVV10": [-0.13, 0.75, 5.5, 6.8, 7.8], "optB88-vdW": [-0.1, 0.73, 5.7, 7.0, 8.0], "RPBE": [-0.25, 0.57, 7.4, 8.4, 9.2], "bonds_at_the_saddle": "C–H 1.66 Å", "log10_prefactor": 13.4}, {"step": "CH2* + H* → CH3*", "times": "12", "rev-vdW-DF2": [-0.02, 0.78, 4.4, 5.9, 6.9], "r²SCAN+rVV10": [-0.04, 0.8, 4.1, 5.7, 6.7], "optB88-vdW": [-0.06, 0.77, 4.5, 5.9, 7.0], "RPBE": [-0.19, 0.7, 5.2, 6.6, 7.5], "bonds_at_the_saddle": "C–H 1.67 Å", "log10_prefactor": 12.7}, {"step": "CH3* + H* → CH4*", "times": "12", "rev-vdW-DF2": [-0.33, 0.63, 7.4, 8.5, 9.3], "r²SCAN+rVV10": [-0.35, 0.66, 7.1, 8.3, 9.1], "optB88-vdW": [-0.35, 0.63, 7.4, 8.5, 9.4], "RPBE": [0.54, 8.4, 9.3, 10.0], "bonds_at_the_saddle": "C–H 1.75 Å", "log10_prefactor": 14.1}, {"step": "CH4* → CH4(g)", "times": "12", "rev-vdW-DF2": [0.44, 0.44, 9.9, 10.6, 11.0], "r²SCAN+rVV10": [9.2, 10.0, 10.5], "optB88-vdW": [0.46, 0.46, 9.8, 10.4, 10.9], "RPBE": [0.04, 0.04, 13.0, 13.1, 13.1], "log10_prefactor": 14.5}]}]}, "competing_reactions": {"fastest_steps_of_each_reactant_and_ligand": {"Ti(CH3)2Cp2*": [{"step": "Ti(CH3)2Cp2* → Ti(CH3)Cp2* + CH3*", "values": "as above"}, {"step": "Ti(CH3)2Cp2* + H* → Ti(CH3)2(Cp)* + CpH*", "note": "Its top isn't a converged saddle, but is held where a learned potential's was.", "rev-vdW-DF2": [-1.42, 6.8, 7.7, 8.3], "r²SCAN+rVV10": [-1.38, 0.47, 7.1, 8.0, 8.6], "optB88-vdW": [-1.24, 6.7, 7.6, 8.3], "RPBE": [-0.69, 6.7, 7.6, 8.3], "log10_prefactor": 12.1}, {"step": "Ti(CH3)2Cp2* → Ti(CH2)(CH3)Cp2* + H*", "rev-vdW-DF2": [-0.13, 0.77, 5.5, 6.7, 7.5], "r²SCAN+rVV10": [0.02, 0.83, 4.9, 6.2, 7.1], "optB88-vdW": [0.08, 0.81, 5.1, 6.4, 7.3], "RPBE": [1.11, 1.11, 1.7, 3.3, 4.5], "bonds_at_the_saddle": "C–H 1.80 Å", "log10_prefactor": 13.5}, {"step": "Ti(CH3)2Cp2* → Ti(CH3)2Cp2(g)", "rev-vdW-DF2": [1.87, 1.87, -1.4, 2.0, 4.3], "r²SCAN+rVV10": [1.99, 1.99, -2.7, 0.9, 3.4], "optB88-vdW": [1.94, 1.94, -2.2, 1.3, 3.7], "RPBE": [0.45, 0.45, 13.0, 13.1, 13.1], "log10_prefactor": 18.4}], "Si2Cl6*": [{"step": "Si2Cl6* → SiCl2SiCl3* + Cl*", "rev-vdW-DF2": [-2.63, 0.12, 11.2, 11.4, 11.6], "r²SCAN+rVV10": [-2.55, 0.19, 10.5, 10.8, 11.0], "optB88-vdW": [-2.6, 0.12, 11.2, 11.4, 11.6], "RPBE": [-2.32, 0.27, 9.6, 10.1, 10.5], "bonds_at_the_saddle": "Si–Cl 2.07 Å", "log10_prefactor": 12.5}, {"step": "Si2Cl6* → 2 SiCl3*", "note": "Its top isn't a converged saddle, but is held where a learned potential's was.", "rev-vdW-DF2": [-3.04, 8.8, 9.5, 10.0], "r²SCAN+rVV10": [-2.84, 0.52, 7.4, 8.3, 9.0], "optB88-vdW": [-2.87, 0.44, 8.2, 9.0, 9.6], "RPBE": [-2.45, 0.77, 4.7, 6.1, 7.1], "log10_prefactor": 12.9}, {"step": "Si2Cl6* → Si2Cl6(g)", "rev-vdW-DF2": [1.16, 1.16, 5.4, 7.4, 8.7], "r²SCAN+rVV10": [1.21, 1.21, 4.9, 6.9, 8.3], "optB88-vdW": [1.3, 1.3, 4.0, 6.2, 7.7], "RPBE": [-0.22, 0.0, 13.0, 13.1, 13.1], "log10_prefactor": 17.6}], "H2*": [{"step": "H2* → H2(g)", "values": "as above"}, {"step": "H2* → 2 H*", "values": "as above"}], "CH3*": [{"step": "CH3* → CH2* + H*", "values": "as above"}, {"step": "CH3* → CH3(g)", "rev-vdW-DF2": [2.33, 2.33, -7.0, -2.9, -0.1], "r²SCAN+rVV10": [2.25, 2.25, -6.2, -2.2, 0.5], "optB88-vdW": [2.3, 2.3, -6.7, -2.7, 0.2], "RPBE": [1.8, 1.8, -1.4, 1.7, 3.9], "log10_prefactor": 17.5}], "(Cp)*": [{"step": "(Cp)* → cyclo[CCHCHCHCH]* + H*", "rev-vdW-DF2": [0.13, 1.44, -1.1, 1.3, 2.9], "r²SCAN+rVV10": [0.13, 1.53, -2.1, 0.5, 2.3], "optB88-vdW": [0.15, 1.53, -2.1, 0.5, 2.3], "RPBE": [0.32, 1.64, -3.3, -0.5, 1.4], "bonds_at_the_saddle": "C–H 1.67 Å", "log10_prefactor": 13.9}]}, "the_precursor_alone": {"about": "One dose and purge of the precursor on the clean face at 400 °C, in rev-vdW-DF2's simulation.", "gases_given_off_less_taken_up_per_nm2": {"H2(g)": 7.7, "Ti(CH3)2Cp2(g)": -1.3, "CH4(g)": 0.016}, "left_on_each_nm2": {"Si*": 3.4, "C2*": 3.0, "cyclo[CCCHCHCH]*": 1.3, "CCHC*": 0.52, "CCHCHC*": 0.26, "Ti(cyclo[CCHCHCHCH])*": 0.064}, "one_of_its_routes": "TiSi2(s) + Ti(CH3)2Cp2(g) → 2 TiSi(s) + 2 cyclo[CCCHCHCH]* + 5 H2(g) + C2*", "steps": [{"step": "Ti(CH3)2Cp2(g) → Ti(CH3)2Cp2*", "values": "as above"}, {"step": "Ti(CH3)2Cp2* → Ti(CH3)Cp2* + CH3*", "values": "as above"}, {"step": "Ti(CH3)Cp2* → Ti(CH3)(Cp)* + (Cp)*", "values": "as above"}, {"step": "Ti(CH3)(Cp)* → Ti(Cp)* + CH3*", "values": "as above"}, {"step": "CH3* → CH2* + H*", "times": "2", "values": "as above"}, {"step": "CH2* → CH* + H*", "times": "2", "values": "as above"}, {"step": "CH* → C* + H*", "times": "2", "values": "as above"}, {"step": "2 C* → C2*", "values": "as above"}, {"step": "Ti(Cp)* → Ti(cyclo[CCHCHCHCH])* + H*", "values": "as above"}, {"step": "Ti(cyclo[CCHCHCHCH])* → Ti* + cyclo[CCHCHCHCH]*", "values": "as above"}, {"step": "Ti* → Ti(s)", "values": "as above"}, {"step": "Ti(Cp)* + (Cp)* → TiCp2*", "rev-vdW-DF2": [0.14, 0.88, 2.7, 4.3, 5.4], "r²SCAN+rVV10": [0.23, 1.07, 0.6, 2.6, 4.0], "optB88-vdW": [0.17, 0.86, 2.8, 4.5, 5.6], "RPBE": [0.41, 1.01, 1.3, 3.2, 4.5], "bonds_at_the_saddle": "Ti–C 3.44 Å", "log10_prefactor": 12.1}, {"step": "TiCp2* → Ti(cyclo[CCHCHCHCH])(Cp)* + H*", "rev-vdW-DF2": [0.03, 0.88, 4.8, 6.2, 7.2], "r²SCAN+rVV10": [0.04, 0.93, 4.3, 5.8, 6.8], "optB88-vdW": [0.02, 0.93, 4.3, 5.8, 6.8], "RPBE": [0.04, 0.94, 4.1, 5.6, 6.7], "bonds_at_the_saddle": "C–H 1.61 Å", "log10_prefactor": 13.9}, {"step": "Ti(cyclo[CCHCHCHCH])(Cp)* → Ti(Cp)* + cyclo[CCHCHCHCH]*", "rev-vdW-DF2": [-0.05, 0.58, 6.6, 7.7, 8.5], "r²SCAN+rVV10": [-0.15, 0.6, 6.4, 7.5, 8.3], "optB88-vdW": [-0.04, 0.63, 6.1, 7.3, 8.1], "RPBE": [-0.14, 0.48, 7.7, 8.6, 9.2], "bonds_at_the_saddle": "Ti–C 3.05 Å", "log10_prefactor": 12.8}, {"step": "cyclo[CCHCHCHCH]* → cyclo[CCCHCHCH]* + H*", "times": "2", "values": "as above"}, {"step": "2 H* → H2*", "times": "5", "values": "as above"}, {"step": "H2* → H2(g)", "times": "5", "values": "as above"}, {"step": "TiSi2(s) → TiSi(s) + Si*", "times": "2", "reaction_energy_eV": {"r²SCAN+rVV10": -0.6, "optB88-vdW": -0.61, "RPBE": -0.53}}, {"step": "1/2 Ti(s) + Si* → 1/2 TiSi2(s)", "times": "2", "reaction_energy_eV": {"rev-vdW-DF2": -0.21, "r²SCAN+rVV10": -0.22, "optB88-vdW": -0.13, "RPBE": -0.18}}]}, "by_thermodynamics": {"about": "Each reactant's most favourable overall reaction by itself or with the film, whatever its rate, among the calculated solids and this network's gases, by rev-vdW-DF2's free energy at 300 °C.", "Ti(CH3)2Cp2": {"reaction": "11/3 TiSi2(s) + Ti(CH3)2Cp2(g) → 22/3 SiC(s) + 14/3 TiC(s) + 8 H2(g)", "electronic energy, and free energy at 200, 300 and 400 °C with each gas at 1 bar, in eV": {"rev-vdW-DF2": [-6.19, -11.1, -11.76, -12.43], "r²SCAN+rVV10": [-6.89, -11.8, -12.46, -13.13], "optB88-vdW": [-7.34, -12.25, -12.91, -13.58], "RPBE": [-2.27, -7.18, -7.84, -8.51]}, "agreement": "The functionals agree on the sign at 300 °C, where they differ by up to 5.07 eV, or 45% of its mean size."}, "Si2Cl6": {"reaction": "3/2 TiSi2(s) + Si2Cl6(g) → 5 Si(s) + 3/2 TiCl4(g)", "electronic energy, and free energy at 200, 300 and 400 °C with each gas at 1 bar, in eV": {"rev-vdW-DF2": [-0.89, -0.96, -1.03], "r²SCAN+rVV10": [-0.49, -0.87, -0.95, -1.02], "optB88-vdW": [-1.12, -1.5, -1.57, -1.64], "RPBE": [-0.65, -1.03, -1.1, -1.17]}}, "H2": "none"}, "decomposition_in_the_gas": {"method": "Single points in Gaussian bases in our DFT code, on PBE0-D3(BJ) structures, for the single steps that a search with the learned potential OrbMol-v2 found likeliest. Saddles have transition-state theory's rates, and bonds that break without one a ceiling, from rejoining at every collision. The rates are for 10 Pa of the vapour in 100 Pa of N2, and are forward ones alone, so less is lost where the products rejoin. Surfaces, chains and routes of several steps aren't counted, and can be far faster. Against 5 measured rates of silanes' and aluminium alkyls' eliminations at high pressure, the rates were off by a mean factor of 18.1 in ωB97M-V, 19.8 in PBE0-D3(BJ) and 86.0 in r²SCAN-D4. As free-energy barriers, in ωB97M-V, 8 differences between them of over 0.2 eV (0.68 on average) were 29% off, and 100% had the right sign. So ωB97M-V missed our pass mark (tenfold, with differences under 50% off and 85% right in sign). No transition metal's rate was checked, nor the slowing at low pressure. These rates aren't in the simulation.", "Ti(CH3)2Cp2": {"fastest_at_400_°C": "Ti(CH3)2Cp2 → Ti(CH3)Cp2 + CH3", "log10 of a ceiling on the calculated channels' forward rate per second at 200, 300 and 400 °C": {"ωB97M-V": [1.0, 4.1, 6.0], "PBE0-D3(BJ)": [1.0, 4.1, 6.0], "r²SCAN-D4": [0.5, 3.6, 5.8], "ωB97M(2)": [-0.6, 2.1, 4.5], "CCSD(T)": [-0.4, 2.2, 4.4]}}, "Si2Cl6": {"fastest_at_400_°C": "Si2Cl6 → SiCl4 + SiCl2", "log10 of the calculated channels' forward rate per second at 200, 300 and 400 °C": {"ωB97M-V": [-7.2, -3.5, -1.0], "PBE0-D3(BJ)": [-7.7, -3.9, -1.3], "r²SCAN-D4": [-7.7, -4.0, -1.3], "ωB97M(2)": [-8.3, -4.4, -1.7], "CCSD(T)": [-8.8, -4.8, -2.1]}}, "H2": {"fastest_at_400_°C": "H2 → 2 H", "log10 of a ceiling on the calculated channels' forward rate per second at 200, 300 and 400 °C": {"ωB97M-V": [-39.8, -31.6, -25.8], "PBE0-D3(BJ)": [-38.0, -30.1, -24.5], "r²SCAN-D4": [-39.4, -31.3, -25.6], "ωB97M(2)": [-39.8, -31.6, -25.8], "CCSD(T)": [-40.2, -31.9, -26.1]}}}}, "simulated_growth": {"about": "Simulated every 25 °C. Growth is the metal's atoms a nm² in the last cycle, and counts from 0.15. It's unlimited, as in chemical vapour deposition, if it's over 30 or if a dose of the precursor by itself still deposits over a quarter as much after 200 to 1,900 s of it, on the shared steps, which lack any traps or routes that this cycle's add. That deposit may then still be changing, by tenfold or more. What one reactant deposits otherwise is named at about that share, and etching is a net loss of the metal. Such rates assume an endless supply of gas. Self-limited growth needn't be saturated, since the cycle may clear the residues that stop a reactant by itself. A window is where growth is self-limited, the metal's share of the deposit is within 9 at.% of the film's, the precursor doesn't go on depositing with its residues, and no foreign solid is named. One is named only if it's favoured at the end of every dose (in unlimited growth, of the precursor's), among the elements and the incomplete set of compounds, nearly all binary, that were calculated. The face also has to hold over one atom a nm² of each of its foreign elements, even if only in whole ligands, so a solid may be favoured within a window too. Of several, the one that gains most for each of its atoms is named, though another may be more stable. Where the cycles swing, and no solid passes that test in all of them, one that passes it in over half of them is named. All four functionals put every checked deposition from a halide, a carbonyl or RuO4 too far uphill, by about half of its enthalpy's mean size, so a lack of growth, or etching, may be false even where they agree.", "doubt": "The precursor's carbon has no sink in the model's main runs, so any that stays shuts the face, and limits the growth by assumption. A lack of deposition by the precursor alone, or a window's upper end, is therefore no sign that it's stable. In the other limit, if its carbon can also become graphite with no barrier, which may be too easy, the precursor alone first goes on depositing at 375 °C in rev-vdW-DF2. Only bare C atoms and chains become graphite, so any other fragments can jam the face, and delay that by over 100 K. At 375 °C in rev-vdW-DF2; 375 °C in optB88-vdW the cycles don't settle, but swing, and their mean is given. Such swings need the model's uniform layer, and may not be real.", "rev-vdW-DF2": {"outcomes": {"50 to 125 °C": "no growth of TiSi2, with solid C favoured", "150 to 225 °C": "no growth of TiSi2, with solid TiC favoured", "250 °C": "no growth of TiSi2, with solid SiC favoured", "275 to 350 °C": "no growth of TiSi2, with solid TiC favoured", "375 to 650 °C": "self-limited growth, off the film's composition, with solid TiC favoured"}, "°C": [100, 150, 200, 250, 300, 350, 400], "Ti in a cycle": [0, 0, 0, 0, 0.021, 0.059, 0.96], "Si in a cycle": [0, 0, 0, 0, 0, 0, 0], "Ti from the precursor alone, with no sink for its carbon": [0, 0, 0, 0, 0.013, 0, 0], "Ti from the precursor alone, if its residues can form solids, and its carbon graphite, with no barrier": [0, 0, 0, 0, 0.013, 0.057, 0.48], "still_changing_in_the_last_cycle": "325 to 350 °C", "earlier_cycles_that_did_grow_where_the_last_doesn't,_if_ten_or_more": {"350 °C": 64}, "where_the_layer_swings_from_cycle_to_cycle_so_that_the_last_ones'_mean_is_given": "375 °C", "C left in broken ligands by its first dose": [12, 19, 20, 18, 18, 17, 16], "at_350_°C_where_the_cycles_give_no_growth": {"left_on_each_nm2": {"SiCl2SiCl3*": 1.9, "Ti(cyclo[CCHCHCHCH])*": 1.8, "Ti*": 1.6, "cyclo[CCCHCHCH]*": 0.67}}}, "r²SCAN+rVV10": {"outcomes": {"50 to 325 °C": "no growth of TiSi2, with solid SiC favoured", "350 to 375 °C": "no growth of TiSi2, with solid TiC favoured", "400 to 425 °C": "self-limited growth, off the film's composition, with solid TiC favoured", "450 to 650 °C": "self-limited growth, off the film's composition"}, "°C": [100, 150, 200, 250, 300, 350, 400], "Ti in a cycle": [0, 0, 0, 0, 0.0062, 0.07], "Si in a cycle": [0, 0, 0, 0, 0.0069, 0, 0], "Ti from the precursor alone, with no sink for its carbon": [0, 0, 0, 0, 0.022, 0, 0], "Ti from the precursor alone, if its residues can form solids, and its carbon graphite, with no barrier": [0, 0, 0, 0, 0.021, 0, 0.16], "still_changing_in_the_last_cycle": "300 and 350 to 375 °C", "earlier_cycles_that_did_grow_where_the_last_doesn't,_if_ten_or_more": {"375 °C": 45}, "C left in broken ligands by its first dose": [14, 16, 20, 22, 25, 20, 18], "at_375_°C_where_the_cycles_give_no_growth": {"left_on_each_nm2": {"Ti*": 2.0, "SiCl2SiCl3*": 1.9, "Ti(cyclo[CCHCHCHCH])*": 1.5, "cyclo[CCCHCHCH]*": 1.3}, "most_limiting_step": "CCHCHCHC* → CHCHCHC* + C*, in the dose and purge of Si2Cl6. Its barrier on the bare face is 1.85 eV. Made ten times faster both ways, it raises the growth a few cycles later from 0.11 to 0.61, the most of 25 tried that pile up no residue. Over the last 20 of 200 more cycles the mean growth is 0.61 with that haste, and 0.11 without."}}, "optB88-vdW": {"outcomes": {"50 °C": "no growth of TiSi2, with solid SiC favoured", "75 to 100 °C": "no growth of TiSi2, with solid C favoured", "125 to 150 °C": "no growth of TiSi2, with solid SiC favoured", "175 °C": "no growth of TiSi2, with solid C favoured", "200 to 275 °C": "no growth of TiSi2, with solid SiC favoured", "300 to 350 °C": "no growth of TiSi2, with solid TiC favoured", "375 to 650 °C": "self-limited growth, off the film's composition, with solid TiC favoured"}, "°C": [100, 150, 200, 250, 300, 350, 400], "Ti in a cycle": [0, 0, 0, 0, 0.052, 0.15, 1.0], "Si in a cycle": [0, 0, 0, 0.015, 0.046, 0, 0], "Ti from the precursor alone, with no sink for its carbon": [0, 0, 0, 0, 0.017, 0, 0], "Ti from the precursor alone, if its residues can form solids, and its carbon graphite, with no barrier": [0, 0, 0, 0, 0.018, 0.19, 0.94], "still_changing_in_the_last_cycle": "275 to 325 °C", "earlier_cycles_that_did_grow_where_the_last_doesn't,_if_ten_or_more": {"350 °C": 14}, "where_the_layer_swings_from_cycle_to_cycle_so_that_the_last_ones'_mean_is_given": "375 °C", "C left in broken ligands by its first dose": [14, 19, 20, 21, 20, 19, 18], "at_350_°C_where_the_cycles_give_no_growth": {"left_on_each_nm2": {"SiCl2SiCl3*": 1.5, "Ti*": 1.4, "TiCl2*": 1.1, "C2*": 1.1}}}, "RPBE": {"outcomes": {"50 to 450 °C": "no growth of TiSi2, with solid TiC favoured", "475 to 500 °C": "self-limited growth, off the film's composition, with solid TiC favoured", "525 to 650 °C": "self-limited growth, off the film's composition"}, "°C": [100, 150, 200, 250, 300, 350, 400], "Ti in a cycle": [0, 0, 0, 0, 0, 0, 0.014], "Si in a cycle": [0, 0, 0, 0, 0, 0, 0], "Ti from the precursor alone, with no sink for its carbon": [0, 0, 0, 0, 0.01, 0, 0], "Ti from the precursor alone, if its residues can form solids, and its carbon graphite, with no barrier": [0, 0, 0, 0, 0.012, 0, 0], "still_changing_in_the_last_cycle": "400 to 450 °C", "C left in broken ligands by its first dose": [4.7, 9.8, 8.1, 9.2, 9.8, 9.8, 9.1], "at_400_°C_where_the_cycles_give_no_growth": {"left_on_each_nm2": {"Si*": 2.8, "cyclo[CCCHCHCH]*": 1.7}, "most_limiting_step": "CCHCHCHC* → CHCHCHC* + C*, in the dose and purge of Si2Cl6. Its barrier on the bare face is 1.89 eV. Made ten times faster both ways, it raises the growth a few cycles later from 0.014 to 0.072, the most of 25 tried that pile up no residue. Over the last 20 of 200 more cycles the mean growth is 0.056 with that haste, and 0.014 without."}}, "rev-vdW-DF2, if every adsorbate crowds every other": {"50 to 75 °C": "no growth of TiSi2, with solid TiC favoured", "100 to 125 °C": "no growth of TiSi2, with solid C favoured", "150 to 175 °C": "no growth of TiSi2, with solid TiC favoured", "200 °C": "no growth of TiSi2, with solid SiC favoured", "225 to 250 °C": "no growth of TiSi2, with solid TiC favoured", "275 to 325 °C": "no growth of TiSi2, with solid C favoured", "350 to 425 °C": "no growth of TiSi2, with solid TiC favoured", "450 to 650 °C": "self-limited growth, off the film's composition, with solid TiC favoured"}, "rev-vdW-DF2, if a metal atom can join or leave the film with one halogen, as at a kink": {"50 to 125 °C": "no growth of TiSi2, with solid C favoured", "150 to 225 °C": "no growth of TiSi2, with solid TiC favoured", "250 to 275 °C": "no growth of TiSi2, with solid SiC favoured", "300 to 350 °C": "no growth of TiSi2, with solid TiC favoured", "375 to 650 °C": "self-limited growth, off the film's composition, with solid TiC favoured"}}, "one_simulated_cycle": {"about": "Cycle 100 of rev-vdW-DF2's simulation at 400 °C, on each nm². Only the largest amounts are given.", "doses": [{"dose": "Ti(CH3)2Cp2", "gases_given_off_less_taken_up": {"H2(g)": 5.3, "Ti(CH3)2Cp2(g)": -0.96, "CH4(g)": 0.017}, "left_after_its_purge": {"C2*": 2.3, "Ti*": 2.1, "SiCl2SiCl3*": 1.6, "cyclo[CCCHCHCH]*": 0.99, "Ti(cyclo[CCHCHCHCH])*": 0.88, "TiCl2*": 0.87}, "change_in_solids": {"Ti(s)": 0.085}}, {"dose": "Si2Cl6", "gases_given_off_less_taken_up": {"H2(g)": 1.9}, "left_after_its_purge": {"C2*": 5.0, "Ti*": 2.1, "SiCl2SiCl3*": 1.6, "TiCl2*": 0.87, "CCHC*": 0.43, "cyclo[CCCHCHCH]*": 0.43}, "change_in_solids": {"Ti(s)": 0.53}}, {"dose": "H2", "gases_given_off_less_taken_up": {"H2(g)": -22, "CH4(g)": 11, "C2H4(g)": 0.31, "C2H2(g)": 0.084}, "left_after_its_purge": {"Ti*": 2.1, "SiCl2SiCl3*": 1.6, "TiCl2*": 0.87, "cyclo[CCCHCHCH]*": 0.81}, "change_in_solids": {"Ti(s)": 0.35}}]}, "simulated_window_up_to_400_°C": {"rev-vdW-DF2": "none", "r²SCAN+rVV10": "none", "optB88-vdW": "none", "RPBE": "none", "agreement": "No functional has one.", "rev-vdW-DF2, if every adsorbate crowds every other": "none", "rev-vdW-DF2, if the steps whose tops weren't found have no barrier": "none", "rev-vdW-DF2, if a metal atom can join or leave the film with one halogen, as at a kink": "none", "self-limited growth, without the window's other conditions": {"rev-vdW-DF2": "375 to 400 °C", "r²SCAN+rVV10": "400 °C", "optB88-vdW": "375 to 400 °C", "RPBE": "none"}}}